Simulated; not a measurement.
{"formula": "Sc6Ga2O", "space_group": "Fm-3m", "property": "phonon-limited electrical resistivity", "method": {"name": "An attempt at harmonic phonons and their coupling to the electrons by linear response in r²SCAN, without spin–orbit coupling, and then at the Boltzmann equation, whose result our own script scales to the converged plasma energy", "program": "dft", "known_error": "In our tests it gave 0.35 to 1.6 times the measured resistivities of 37 compounds, and typically 0.85 times."}, "notes": ["Spin fluctuations are left out, and if they are strong here they would add to the resistivity.", "The remaining notes are on the crystal's structure and ground state.", "r²SCAN can give a metal moments that are too large, or that the real one lacks, and can choose the wrong order."], "caution": "Some of these results are doubtful; see the notes after them.", "structure": {"cell": {"a": 8.753}, "sites": [["Sc", "24e", 0.2517, 0, 0], ["Ga", "8c", 0.25, 0.25, 0.25], ["O", "4a", 0, 0, 0]], "relaxed_in": "r²SCAN", "starting_structure": "a calculated one from the Alexandria database"}, "values": {"resistivity_300K_microohm_cm": null}, "ground_state": {"method": "r²SCAN", "program": "dft", "energy_above_hull_meV_per_atom": 47, "magnetic_order": "ferromagnetic"}, "notes_on_the_results": {"notes": ["No value is given. The ground state has moments, which a run in PBEsol didn't keep, and this calculation is of the crystal without them.", "The run's numbers follow all the same. They may be far off.", "The DFT code relaxed the crystal again in r²SCAN, where its volume is 0.4% smaller. Linear response gave its harmonic phonons and their coupling to the electrons, on a mesh that stands for a supercell 12 Å wide. The electrons' smearing of 0.4 eV, with which the phonons were calculated, can hide a weak charge-density wave. For the sums over the Fermi surface, the phonons and their coupling were interpolated onto a much denser mesh.", "By the Boltzmann equation, phonons give a perfect crystal 78.3 μΩ cm at 300 K.", "Carriers, in r²SCAN: a plasma energy of 3.00 eV, 0.85 states per eV per atom at the Fermi level, and a root mean square speed of 0.27 × 10⁶ m/s.", "Scattering: λ = 0.61, and λ_tr = 0.62 with each collision counted by how much it turns the current. Half of λ_tr comes from phonons under 18.6 meV. The lifetime, by Drude's formula, is 6.94 fs.", "In μΩ cm, the resistivity is 1207 λ_tr over the square of the plasma energy in eV, times 0.94 for how fully 300 K excites the phonons, and times 1.00 for the rest: the current favours the states that scatter least, and the bands change within kT of the Fermi level. With only the temperature and the phonons' excitation changed, as in Ziman's formula, it rises by 0.373% per K at 300 K, and falls to 11.1 μΩ cm at 77 K, where that formula errs high. Half of the resistivity at 77 K comes from phonons under 16.0 meV.", "The mean free path, weighted by the current, is 2.25 nm. That is so short that a real crystal's resistivity would begin to saturate, below this value. A square wire 8 nm wide along an edge of the cubic cell would have 89.0 μΩ cm, if its walls scatter every electron diffusely. Wires in other directions may differ: in our two tests on cubic metals, they gave up to 7% more in NiAl, and about twice as much in ReO₃.", "By Drude's formula, the resistivity is scaled from the plasma energy on the Fermi surface's mesh to the converged one. The mean free path isn't scaled, and its change with the mesh isn't given. With an eighth of the points on the mesh for the Fermi surface, the resistivity comes out 1% lower, and the wire's differs by 1%. The full mesh's density of states is within 3% of the converged one. The phonons' own mesh wasn't refined."]}, "run_times": {"this_property": ["r²SCAN single point, 2 runs (9 atoms): 10 s (4×4×4 k-mesh) and 16 s (8×8×8 k-mesh) on 4 vCPUs (Intel Xeon).", "r²SCAN relaxation (9 atoms, 6×6×6 k-mesh, 5 steps): 14 s on 4 vCPUs (Intel Xeon).", "r²SCAN DFPT electron–phonon coupling with its ground state, Boltzmann resistivity and Eliashberg equations (9 atoms, 6×6×6 k-mesh, 2×2×2 q-mesh, 16×16×16 fine k- and q-mesh): 8.0 min on 16 vCPUs (AMD EPYC).", "Together these used 2.2 vCPU-hours."]}}